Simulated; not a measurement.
{"formula": "BiSb", "space_group": "Imm2", "property": "optical response and colour of a metal", "method": {"name": "r²SCAN+rVV10", "program": "dft", "known_error": "In our tests on 21 metals, its reflectance near 633 nm missed the measured one by 4 percentage points in the median, but by 19 to 28 in copper, TiN and AuAl₂, and in an earlier test by 38 in VN."}, "notes": ["The spectrum is that of independent particles, without local fields or spin–orbit coupling. The free electrons' damping isn't calculated, but taken as 0.1 eV. The transitions between bands are smeared by 0.1 eV, and their lifetimes, which would smooth peaks and dips, are left out.", "A reflectance is a flat surface's at normal incidence, and the colour is that of its mirror reflection in daylight. They and ε are means over polarisations. The film is free-standing and has that mean ε, and the sunlight is AM1.5G. The sphere is far smaller than the wavelength, and a value for a range is a mean over photon energy."], "caution": "Some of these results are doubtful; see the notes after them.", "structure": {"cell": {"a": 4.401, "b": 6.33, "c": 4.743}, "sites": [["Bi", "2a", 0, 0, 0], ["Sb", "2b", 0, 0.5, 0.0802]], "relaxed_in": "r²SCAN+rVV10", "starting_structure": "a calculated one from the Open Quantum Materials Database"}, "values": {"unscreened_plasma_energy_of_free_electrons_eV": null, "polarisation_of_plasmon_and_onset": "none, as they are those of the mean ε", "lowest_plasmon_eV": null, "interband_onset_eV": null, "reflectance_percent": {"450 nm": 82, "550 nm": 80, "633 nm": 78, "650 nm": 77}, "permittivity_at_633_nm": {"ε1": -17, "ε2": 49}, "interband_ε2": {"0.5 eV": 174, "0.75 eV": 108, "1 eV": 87, "1.25 eV": 61, "1.5 eV": 49, "2 eV": 48, "3 eV": 9.1, "5 eV": 3.3}, "plasmonic_quality_−ε1/ε2_at_633_nm": 0.34, "colour_CIELAB": {"L*": 92, "a*": -1, "b*": -1, "C*": 1}, "sunlight_absorbed_by_an_opaque_piece_percent": 24, "daylight_through_a_10_nm_film_percent": 9, "width_of_hyperbolic_range_eV": 0.18, "absorption_of_a_small_sphere_in_water_um2_per_um3": {"400 to 700 nm": 5.8, "700 to 1350 nm": 1.5}, "mean_interband_ε2_from_800_to_2500_nm": 91}, "ground_state": {"method": "r²SCAN+rVV10", "program": "dft", "energy_above_hull_meV_per_atom": 9, "magnetic_order": "none"}, "notes_on_the_results": {"notes": ["In this method it is a semimetal, whose few free carriers depend on how the Fermi level is smeared. Their plasma energy comes out about 1.0 eV (0.8 along a, 1.5 along b and 0.6 along c), which is too rough to count as a value, and the plasmon gets none either.", "Up to 8 eV, the mean ε₂ of the transitions between bands has local peaks of 173 at 0.6 eV, 5.9 at 5.6 eV and 4.2 at 7.2 eV. It is already over 1 at 0.3 eV, the lowest energy that is looked at, so no onset is given.", "At 633 nm, by axis, ε is −19 + 58i along a, −38 + 17i along b and 6.9 + 73i along c. Depending on the polarisation, it reflects 74% along a, 88% along b and 71% along c, a contrast of 17 points.", "Between 0.5 and 5 eV, a small sphere of it in water absorbs with its most prominent peak at 4.60 eV, where its cross-section for each volume is 170 μm² per μm³ and ε is −2.9 + 1.9i for the polarisation that absorbs most. The sphere's plasmon needs ε₁ near −3.5 and a small ε₂.", "From 1.14 eV to 1.32 eV the crystal is hyperbolic: ε₁ is negative for one polarisation and positive for another, and in both larger in size than ε₂. The loss matters least at 1.16 eV, where ε is 40 + 76i along a, −107 + 98i along b and 38 + 36i along c. Its lower end is set by the negative ε₁, and just beyond it ε is −107 + 111i along b. Its upper end is set by the positive ε₁, and just beyond it ε is 36 + 36i along c.", "The remaining notes are on the crystal's structure and ground state.", "The crystal lies 9 meV per atom above another structure of this formula, one from the Materials Project in space group R3m.", "The ground state's bands, in r²SCAN+rVV10, touch or overlap only slightly, and that functional can close a real gap."]}, "run_times": {"this_property": ["r²SCAN+rVV10 single point with independent-particle optics (2 atoms, 10×10×10 k-mesh, 35 bands, k·p interpolation between the k-points): 56 s on 4 vCPUs (Intel Xeon)."]}}